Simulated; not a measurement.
{"formula": "CaCuScTe3", "space_group": "P2_1/m", "property": "spin–orbit splittings at the band edges", "method": {"name": "r²SCAN with spin–orbit coupling", "program": "dft", "known_error": "In our tests on 11 semiconductors with no atom heavier than tellurium, r²SCAN's split-off energies were typically 5% under the measured ones (in Carrier and Wei, arXiv:cond-mat/0403409), while its gaps are usually too narrow, and its spin splittings have had only one test against measurement (Sakano et al., arXiv:1205.3005)."}, "notes": ["The bands, and so the gap, were made self-consistent with spin–orbit coupling, with no atom moved.", "The crystal has an inversion, which with time reversal keeps every level twofold, so no band's spins are split.", "Coordinates of k are in the reciprocal axes of the conventional cell.", "The remaining notes are on the crystal's structure and ground state.", "r²SCAN+rVV10 puts Cu's and Ag's filled d levels too high, so such a compound's gap is typically 0.6 to 1.1 eV too narrow, and can close.", "With spin–orbit coupling a gap in r²SCAN+rVV10 is usually too narrow, so it needn't be nearer the real one than the gap without."], "caution": "Some of these results are doubtful; see the notes after them.", "values": {"r²SCAN_gap_without_the_coupling_eV": 0.38, "r²SCAN_gap_with_the_coupling_eV": 0.27, "valence_top_at": "Γ", "conduction_bottom_at": "zone-boundary point k = (0, 0, 0.5)", "valence_spin_splitting_meV": 0, "valence_spin_splitting_coefficient_α_eV_Å": 0, "conduction_spin_splitting_meV": 0, "conduction_spin_splitting_coefficient_α_eV_Å": 0}, "structure": {"cell": {"a": 8.273, "b": 4.133, "c": 9.711, "beta": 103.53}, "sites": [["Ca", "2e", 0.2006, 0.25, 0.2726], ["Cu", "2e", 0.0729, 0.25, 0.5797], ["Sc", "2e", 0.6774, 0.25, 0.1672], ["Te", "2e", 0.0851, 0.25, 0.8542], ["Te", "2e", 0.5767, 0.25, 0.851], ["Te", "2e", 0.7453, 0.25, 0.4716]], "relaxed_in": "r²SCAN+rVV10", "starting_structure": "a calculated one from the Alexandria database"}, "ground_state": {"method": "r²SCAN+rVV10", "program": "dft", "energy_above_hull_meV_per_atom": 10, "magnetic_order": "none"}, "notes_on_the_results": {"notes": ["Without the coupling, the valence edge at Γ has three levels within 573 meV. With it, the second pair of levels there lies 275 meV lower than the first, and the third 738 meV lower. The closest fit to one threefold level has a split-off energy of 417 meV. That doesn't count as a value, since levels so far apart may be unrelated, and fit by chance.", "Without the coupling, the conduction edge isn't a threefold level that lies clear of the other bands, so it gets no split-off energy."]}, "run_times": {"this_property": ["r²SCAN single point, 2 runs (12 atoms): 13 s (30 k-points) and 31 s (120 k-points) on 4 vCPUs (AMD EPYC).", "r²SCAN single point with band energies (12 atoms, 80 k-points, bands at 141 k-points): 25 s on 16 vCPUs (AMD EPYC).", "r²SCAN single point with band energies (12 atoms, 80 k-points, bands at 20 k-points): 20 s on 4 vCPUs (AMD EPYC).", "r²SCAN+SOC single point with band energies (12 atoms, 48 k-points, with a search for the band edges over many further k-points): 32 s on 16 vCPUs (AMD EPYC).", "Together these used 19 vCPU-minutes."]}}